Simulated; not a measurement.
{"formula": "BiMgFeO5", "space_group": "P2_1/c", "property": "orbital make-up of the electronic states", "method": {"name": "r²SCAN+U (U = 2.5 eV on Fe), with Löwdin's projections of the states", "program": "our DFT code", "known_error": "In our tests on eleven compounds of Cr to Ni, VASP's U, which acts on other orbitals than our DFT code's, gave the d states 1 to 9 points more of the valence edge, in one made the lowest empty state another band's, and moved the d states' centre up by up to 0.4 eV and the anion's p down by up to 0.6 in the five where those were compared, while another choice of orbitals often changes a share by 10 to 60% of itself."}, "notes": ["Our DFT code projects the states on free atoms' orbitals, made orthogonal by Löwdin's method, and our own script averages over energy, so counts and shares are approximate.", "A shell's centre is the mean energy of the middle 80% of its filled states, over all its element's atoms, and its marks are the means around their 10% and 90% points. Its count includes its share of the bonds, so a formally empty shell has one too.", "What a shell has below the lowest energy that is counted, as in the 2s bands of N, O and F, is left out, so its count can be short.", "Energies are from the valence-band top, and states are counted down to −12 eV, or −17 for Bi 6s. A shell may have gaps between its marks, so its centre is a mean and needn't be a level. Weight in a distant band can pull a mark far out, and the centre too.", "The U lowers the filled states of the shell that it acts on and raises the empty ones, so these figures depend on its size.", "The shares of the highest filled and the lowest empty state are means over any states that are degenerate with them. Those within 0.3 eV can differ, since a flatter band nearby can outweigh that state.", "The rest of the states lies in shells that aren't named, such as most elements' outer s, or in no orbital, as between the atoms. Most metals' empty p shells aren't projected on, so their neighbours' counts and shares take in part of that weight.", "These states are calculated without spin–orbit coupling, which would split Bi 6p.", "The remaining notes are on the crystal's structure and ground state.", "In our tests on oxides, the gap in r²SCAN with a U missed measured ones by 0.5 eV on average, and was about as often too wide as too narrow.", "r²SCAN+U can choose the wrong magnetic order, or give one to a crystal that really has none."], "structure": {"cell": {"a": 5.295, "b": 10.345, "c": 8.34, "beta": 110.42}, "sites": [["Bi", "4e", 0.0363, 0.1032, 0.158], ["Mg", "4e", 0.462, 0.0892, 0.8337], ["Fe", "4e", 0.1398, 0.6155, 0.9469], ["O", "4e", 0.1503, 0.5458, 0.1634], ["O", "4e", 0.1858, 0.2121, 0.6947], ["O", "4e", 0.24, 0.0433, 0.99], ["O", "4e", 0.2869, 0.7153, 0.5016], ["O", "4e", 0.3174, 0.5288, 0.8139]], "relaxed_in": "r²SCAN+U (U = 2.5 eV on Fe)", "starting_structure": "a calculated one from the Materials Project"}, "values": {"filled_shells": {"Bi 6s": {"electrons_per_atom": 1.0, "centre_eV": -9.16, "lower_mark_eV": -9.6, "upper_mark_eV": -7.5}, "Bi 6p": {"electrons_per_atom": 1.1, "centre_eV": -4.23, "lower_mark_eV": -5.7, "upper_mark_eV": -2.5}, "Fe 3d": {"electrons_per_atom": 5.7, "centre_eV": -5.42, "lower_mark_eV": -6.6, "upper_mark_eV": -1.6}, "O 2p": {"electrons_per_atom": 5.1, "centre_eV": -2.45, "lower_mark_eV": -5.2, "upper_mark_eV": -0.9}}, "shares_within_0.3_eV_of_the_valence_band_top_percent": {"O 2p": 81, "Fe 3d": 16, "Bi 6p": 1, "the rest": 2}, "shares_within_0.3_eV_of_the_conduction_band_bottom_percent": {"O 2p": 44, "Bi 6s": 23, "Fe 3d": 9, "Bi 6p": 1, "the rest": 23}, "shares_of_the_highest_filled_state_percent": {"O 2p": 81, "Fe 3d": 16, "the rest": 2}, "shares_of_the_lowest_empty_state_percent": {"O 2p": 41, "Bi 6s": 22, "Fe 3d": 6, "Bi 6p": 1, "the rest": 30}}, "ground_state": {"method": "r²SCAN+U", "program": "our DFT code", "energy_above_hull_meV_per_atom": 92, "magnetic_order": "antiferromagnetic"}, "run_times": {"this_property": ["Our DFT code, r²SCAN+U single point with density of states (64 atoms, 36 k-points, 252-point k-mesh for the density of states, spin-polarised): 7.1 min on 16 vCPUs (AMD EPYC)."]}}